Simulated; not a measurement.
{"material": "SbI₃ on GaSe", "family": "stacked monolayers of unlike semiconductors", "design": {"first": "GaSe", "second": "SbI3"}, "what": "The band offsets of one monolayer on another. The barrier for an electron is the second sheet's conduction edge less the first's, and for a hole the first's valence edge less the second's. Where a sheet's two faces are of different elements, the one named last faces the other sheet. A polar sheet's free structure may be given either way up. No sheet's stability was tested. Structures are Cartesian, in Å.", "method": "The programs are VASP 6.6.1 (our patched build r9) and our DFT code, both without spin polarisation. Each free sheet is relaxed in r²SCAN+rVV10 in VASP, within its structure type, after a rough relaxation in PBEsol. Its band edges against the vacuum are from HSE06 in VASP, plus a shift by spin–orbit coupling. Its r²SCAN edges, which are given for comparison, are also VASP's, without the coupling. For GaSe, the spin–orbit shift is from r²SCAN in VASP. For SbI₃, the spin–orbit shift is from r²SCAN in VASP. A slightly strained common cell gives the spacing, the binding and the dipole that joining makes, which is added to the offsets. The stack is relaxed in r²SCAN+rVV10 in VASP, with no dipole correction, and then in our DFT code, with a dipole correction, to forces of 0.03 eV/Å. Its binding and dipole are from single points in r²SCAN+rVV10 in our DFT code, with a dipole correction and without spin–orbit coupling. The common cell stands for a twisted or incommensurate stack, on which the spacing and binding depend. The sheets' mixing of states and screening of each other are left out, as are excitons, and an alloy is one ordered cell. The check against measurements used only VASP, with spin–orbit shifts from r²SCAN, so the steps in our DFT code are untested against measurement.", "check_against_measurements": {"summary": "No barrier for electrons was scored against a measurement in this family. Five between dichalcogenides of Mo, W or Pt were missed by 0.07 eV on average (Baranowski 2017, Li 2021, Catanzaro 2023, Zhao 2024, Zhang 2025). The one that was found for another sheet, from MoS₂ into BN, is converted from two measurements for holes that disagree (Xing 2020, Huberich 2026), and the calculation is 1.3 eV under their mean. The barrier for holes failed its check, mostly through doubtful measurements that it missed by up to 2.8 eV, as from WSe₂ into SnS₂ (Zribi 2019). It was 0.4 to 0.5 eV too small into BN from three dichalcogenides (Ulstrup 2019, Sushko 2020, Magorrian 2022), and 0.4 too large from MoSe₂ into PbI₂ (Xiao 2020). From WS₂ into GaS it is 0.97 eV, against 0.58 for stoichiometric GaS and 0.92 for a sulphur-poor film (Lu 2021). The least change below is a guess from those misses. No binding energy was checked.", "properties": {"barrier for electrons": {"bar": "unchecked", "least_change_taken_as_resolved": "0.6 eV"}}, "failed": {"barrier for holes": "an error in a change of 1.12 eV, against a bar of 0.35 and 1.07 for predicting no change, mostly through three doubtful measurements among nine"}}, "caution": "Some of these results are doubtful; see the notes after them.", "first": {"name": "GaSe", "formula": "GaSe", "structure_type": "like GaSe, with pairs of bonded cations", "edges_against_the_facing_vacuum_eV": {"r2SCAN": {"valence": -6.069, "conduction": -3.491}, "HSE06": {"valence": -6.356, "conduction": -3.353}, "HSE06_with_spin_orbit_shift": {"valence": -6.333, "conduction": -3.35}}, "edges_in_this_cell's_zone": ["0.28 Å⁻¹ from Γ", "Γ"], "gap_eV": 2.983, "least_direct_gap_eV": 3.05, "vacuum_rise_from_far_to_facing_side_eV": 0.0, "before_relaxing": {"symbols": ["Se", "Ga", "Ga", "Se"], "cell": [[3.7268, 0.0, 0.0], [-1.8634, 3.227503, 0.0], [0.0, 0.0, 18.655148]], "positions": [[0.0, 2.151669, 7.0], [0.0, 0.0, 8.107574], [0.0, 0.0, 10.547574], [0.0, 2.151669, 11.655148]]}, "relaxed": {"symbols": ["Se", "Ga", "Ga", "Se"], "cell": [[3.751026, 0.0, 0.0], [-1.875513, 3.248484, 0.0], [0.0, 0.0, 18.760122]], "positions": [[-0.0, 2.165656, 7.0], [-0.0, 0.0, 8.164081], [-0.0, 0.0, 10.596041], [-0.0, 2.165656, 11.760122]]}}, "second": {"name": "SbI3", "formula": "SbI3", "structure_type": "a honeycomb of octahedra, like BiI₃", "edges_against_the_facing_vacuum_eV": {"r2SCAN": {"valence": -6.303, "conduction": -3.848}, "HSE06": {"valence": -6.57, "conduction": -3.783}, "HSE06_with_spin_orbit_shift": {"valence": -6.431, "conduction": -4.015}}, "edges_in_this_cell's_zone": ["0.33 Å⁻¹ from Γ", "Γ"], "gap_eV": 2.416, "least_direct_gap_eV": 2.592, "vacuum_rise_from_far_to_facing_side_eV": 0.0, "before_relaxing": {"symbols": ["I", "I", "I", "Sb", "I", "I", "Sb", "I"], "cell": [[7.034205, 0.0, 0.0], [-3.517102, 6.0918, 0.0], [0.0, 0.0, 17.204883]], "positions": [[1.172367, 2.0306, 7.0], [2.344735, 0.0, 10.204883], [4.68947, -0.0, 7.0], [0.0, 4.0612, 8.602441], [2.344735, 4.0612, 10.204883], [-2.344735, 4.0612, 7.0], [3.517102, 2.0306, 8.602441], [-1.172367, 2.0306, 10.204883]]}, "relaxed": {"symbols": ["I", "I", "I", "Sb", "I", "I", "Sb", "I"], "cell": [[7.439989, 0.0, 0.0], [-3.719994, 6.443219, 0.0], [0.0, 0.0, 17.555142]], "positions": [[1.267696, 2.195714, 7.0], [2.535392, 0.0, 10.555142], [4.904597, 0.0, 7.0], [0.0, 4.295479, 8.777571], [2.452298, 4.247505, 10.555142], [-2.452298, 4.247505, 7.0], [3.719994, 2.14774, 8.777571], [-1.267696, 2.195714, 10.555142]]}}, "alignment": "type II, with electrons in SbI₃ and holes in GaSe, 2.32 eV apart", "barriers_from_first_into_second_eV": {"electron": -0.666, "hole": 0.099}, "stack": {"principal_strains": [[-0.0233, -0.0233], [0.0251, 0.0251]], "spacing_A": 3.631, "rigid_binding_meV_per_A2": 10.63, "rise_of_second_sheet_by_the_dipole_eV": -0.0, "before_relaxing": {"symbols": ["Se", "Ga", "Ga", "Se", "Se", "Ga", "Ga", "Se", "Se", "Ga", "Ga", "Se", "Se", "Ga", "Ga", "Se", "Se", "Ga", "Ga", "Se", "Se", "Ga", "Ga", "Se", "Se", "Ga", "Ga", "Se", "Se", "Ga", "Ga", "Se", "Se", "Ga", "Ga", "Se", "Se", "Ga", "Ga", "Se", "Se", "Ga", "Ga", "Se", "Se", "Ga", "Ga", "Se", "Se", "Ga", "Ga", "Se", "I", "I", "I", "Sb", "I", "I", "Sb", "I", "I", "I", "I", "Sb", "I", "I", "Sb", "I", "I", "I", "I", "Sb", "I", "I", "Sb", "I"], "cell": [[13.209331, 0.0, 0.0], [-6.604666, 11.439616, 0.0], [0.0, 0.0, 25.789264]], "positions": [[-1.524154, 9.093028, 7.0], [-3.048308, 10.559646, 8.164081], [-3.048308, 10.559646, 10.596041], [-1.524154, 9.093028, 11.760122], [2.032204, 8.213058, 7.0], [0.508051, 9.679675, 8.164081], [0.508051, 9.679675, 10.596041], [2.032204, 8.213058, 11.760122], [5.588563, 7.333087, 7.0], [4.064409, 8.799705, 8.164081], [4.064409, 8.799705, 10.596041], [5.588563, 7.333087, 11.760122], [9.144921, 6.453117, 7.0], [7.620768, 7.919734, 8.164081], [7.620768, 7.919734, 10.596041], [9.144921, 6.453117, 11.760122], [-0.508051, 5.573146, 7.0], [-2.032205, 7.039764, 8.164081], [-2.032205, 7.039764, 10.596041], [-0.508051, 5.573146, 11.760122], [3.048307, 4.693176, 7.0], [1.524153, 6.159793, 8.164081], [1.524153, 6.159793, 10.596041], [3.048307, 4.693176, 11.760122], [6.604666, 3.813205, 7.0], [5.080512, 5.279823, 8.164081], [5.080512, 5.279823, 10.596041], [6.604666, 3.813205, 11.760122], [10.161024, 2.933235, 7.0], [8.63687, 4.399852, 8.164081], [8.63687, 4.399852, 10.596041], [10.161024, 2.933235, 11.760122], [0.508051, 2.053264, 7.0], [-1.016103, 3.519882, 8.164081], [-1.016103, 3.519882, 10.596041], [0.508051, 2.053264, 11.760122], [4.06441, 1.173294, 7.0], [2.540256, 2.639911, 8.164081], [2.540256, 2.639911, 10.596041], [4.06441, 1.173294, 11.760122], [7.620768, 0.293323, 7.0], [6.096614, 1.759941, 8.164081], [6.096614, 1.759941, 10.596041], [7.620768, 0.293323, 11.760122], [4.57246, 10.852969, 7.0], [9.652973, 0.87997, 8.164081], [9.652973, 0.87997, 10.596041], [4.57246, 10.852969, 11.760122], [-5.080513, 9.972999, 7.0], [0.0, 0.0, 8.164081], [0.0, 0.0, 10.596041], [-5.080513, 9.972999, 11.760122], [4.663934, 2.683745, 18.789264], [4.663934, 5.282666, 15.234122], [2.560731, 6.49695, 18.789264], [4.713111, 0.17, 17.011693], [2.560732, 1.46946, 15.234122], [0.31, 10.395332, 18.789264], [2.511555, 3.983205, 17.011693], [6.914666, 1.384284, 15.234122], [-1.940732, 6.49695, 18.789264], [-1.940732, 9.095871, 15.234122], [-4.043935, 10.310156, 18.789264], [-1.891555, 3.983205, 17.011693], [9.165398, 5.282665, 15.234122], [0.31, 2.768921, 18.789264], [-4.09311, 7.79641, 17.011693], [0.31, 5.19749, 15.234122], [4.663934, 10.310155, 18.789264], [11.2686, 1.46946, 15.234122], [9.165397, 2.683745, 18.789264], [4.713111, 7.796411, 17.011693], [2.560732, 9.095871, 15.234122], [6.914665, 6.582126, 18.789264], [9.116221, 0.169999, 17.011693], [6.914665, 9.010695, 15.234122]]}, "relaxed": {"symbols": ["Se", "Ga", "Ga", "Se", "Se", "Ga", "Ga", "Se", "Se", "Ga", "Ga", "Se", "Se", "Ga", "Ga", "Se", "Se", "Ga", "Ga", "Se", "Se", "Ga", "Ga", "Se", "Se", "Ga", "Ga", "Se", "Se", "Ga", "Ga", "Se", "Se", "Ga", "Ga", "Se", "Se", "Ga", "Ga", "Se", "Se", "Ga", "Ga", "Se", "Se", "Ga", "Ga", "Se", "Se", "Ga", "Ga", "Se", "I", "I", "I", "Sb", "I", "I", "Sb", "I", "I", "I", "I", "Sb", "I", "I", "Sb", "I", "I", "I", "I", "Sb", "I", "I", "Sb", "I"], "cell": [[13.209331, 0.0, 0.0], [-6.604666, 11.439616, 0.0], [0.0, 0.0, 26.042438]], "positions": [[-1.462634, 9.072028, 7.011267], [-2.986362, 10.530293, 8.225889], [-2.982894, 10.536207, 10.652571], [-1.445689, 9.05915, 11.814245], [2.104613, 8.179807, 7.021094], [0.576215, 9.649596, 8.205887], [0.585808, 9.648802, 10.628434], [2.085104, 8.165382, 11.839541], [5.644465, 7.297846, 7.047095], [4.125526, 8.770797, 8.242854], [4.129405, 8.768936, 10.673279], [5.649861, 7.302258, 11.877073], [9.190195, 6.42391, 7.024407], [7.677705, 7.896078, 8.236472], [7.673869, 7.903179, 10.664778], [9.212778, 6.44373, 11.842097], [-0.446571, 5.533975, 7.0146], [-1.973989, 7.01176, 8.193666], [-1.977649, 7.015782, 10.613826], [-0.463714, 5.555827, 11.823729], [3.11653, 4.651111, 7.041122], [1.58445, 6.125062, 8.213676], [1.581964, 6.116779, 10.637852], [3.092476, 4.659159, 11.869423], [6.661462, 3.783964, 7.042309], [5.140933, 5.245157, 8.253185], [5.137195, 5.244337, 10.684965], [6.669003, 3.785042, 11.891031], [10.218321, 2.904353, 7.041932], [8.692419, 4.37416, 8.238082], [8.689804, 4.379324, 10.666934], [10.215578, 2.915613, 11.865389], [0.572148, 2.017202, 7.042247], [-0.954174, 3.487753, 8.231544], [-0.960682, 3.484917, 10.659348], [0.559889, 2.030022, 11.884696], [4.131631, 1.149267, 7.04394], [2.600046, 2.603749, 8.249747], [2.599068, 2.59938, 10.680525], [4.136695, 1.135924, 11.872633], [7.689445, 0.275574, 7.034393], [6.16413, 1.732303, 8.247982], [6.169676, 1.73089, 10.679183], [7.692865, 0.245604, 11.860836], [4.63798, 10.823899, 7.045196], [9.719813, 0.850341, 8.245626], [9.724277, 0.850448, 10.675604], [4.635258, 10.818364, 11.888344], [-5.025037, 9.94836, 7.036606], [0.061673, -0.029432, 8.252892], [0.061114, -0.027684, 10.68555], [-5.004772, 9.949713, 11.873094], [4.526063, 2.66006, 19.022314], [4.533493, 5.414823, 15.486522], [2.446575, 6.533511, 18.983259], [4.579672, 0.314431, 17.229899], [2.454836, 1.54835, 15.50804], [0.208764, 10.48899, 18.964133], [2.326997, 4.080726, 17.275439], [6.701354, 1.44226, 15.499151], [-2.125685, 6.565538, 18.98359], [-2.186358, 9.143334, 15.484753], [-4.169928, 10.297637, 18.990919], [-2.077878, 4.007498, 17.246364], [9.089598, 5.275167, 15.517805], [0.237263, 2.895606, 19.0228], [-4.183128, 7.895333, 17.258906], [0.257888, 5.198461, 15.504174], [4.459391, 10.389837, 18.981585], [11.13711, 1.554602, 15.507376], [9.118181, 2.77049, 19.01619], [4.633871, 7.824951, 17.213192], [2.457055, 9.271698, 15.455739], [6.702245, 6.69768, 18.996759], [8.993257, 0.175508, 17.244705], [6.764757, 9.020482, 15.474777]]}}, "notes_on_the_results": {"warnings": ["One barrier is too near zero for this method to settle the type of alignment."]}, "run_times": ["relaxation in r²SCAN+rVV10, in our DFT code (76 atoms): 225 s on 16 vCPUs (Intel Xeon).", "single point in r²SCAN+rVV10, in our DFT code, 2 runs (52 to 76 atoms): 31 to 32 s each on 16 vCPUs (AMD EPYC).", "single point in r²SCAN+rVV10, in our DFT code (24 atoms): 23 s on 8 vCPUs (AMD EPYC)."]}